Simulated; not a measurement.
{"formula": "TlFeMo2O8", "space_group": "Pnma", "property": "orbital make-up of the electronic states", "method": {"name": "r²SCAN+U (U = 2.5 eV on Fe and 2.7 eV on Mo), with Löwdin's projections of the states", "program": "our DFT code", "known_error": "In our tests on eleven compounds of Cr to Ni, VASP's U, which acts on other orbitals than our DFT code's, gave the d states 1 to 9 points more of the valence edge, in one made the lowest empty state another band's, and moved the d states' centre up by up to 0.4 eV and the anion's p down by up to 0.6 in the five where those were compared, while another choice of orbitals often changes a share by 10 to 60% of itself."}, "notes": ["Our DFT code projects the states on free atoms' orbitals, made orthogonal by Löwdin's method, and our own script averages over energy, so counts and shares are approximate.", "A shell's centre is the mean energy of the middle 80% of its filled states, over all its element's atoms, and its marks are the means around their 10% and 90% points. Its count includes its share of the bonds, so a formally empty shell has one too.", "What a shell has below the lowest energy that is counted, as in the 2s bands of N, O and F, is left out, so its count can be short.", "Energies are from the valence-band top, and states are counted down to −12 eV, or −17 for Tl 6s. A shell may have gaps between its marks, so its centre is a mean and needn't be a level. Weight in a distant band can pull a mark far out, and the centre too.", "The U lowers the filled states of the shell that it acts on and raises the empty ones, so these figures depend on its size.", "The shares of the highest filled and the lowest empty state are means over any states that are degenerate with them. Those within 0.3 eV can differ, since a flatter band nearby can outweigh that state.", "The rest of the states lies in shells that aren't named, such as most elements' outer s, or in no orbital, as between the atoms. Most metals' empty p shells aren't projected on, so their neighbours' counts and shares take in part of that weight.", "These states are calculated without spin–orbit coupling, which would split Tl 6p.", "The remaining notes are on the crystal's structure and ground state.", "In our tests on oxides, the gap in r²SCAN with a U missed measured ones by 0.5 eV on average, and was about as often too wide as too narrow.", "r²SCAN+U can choose the wrong magnetic order, or give one to a crystal that really has none."], "values": {"filled_shells": {"Tl 6s": {"electrons_per_atom": 1.9, "centre_eV": -1.91, "lower_mark_eV": -4.6, "upper_mark_eV": -0.2}, "Tl 6p": {"electrons_per_atom": 0.4, "centre_eV": -2.42, "lower_mark_eV": -4.4, "upper_mark_eV": -0.5}, "Fe 3d": {"electrons_per_atom": 5.5, "centre_eV": -5.51, "lower_mark_eV": -6.7, "upper_mark_eV": -1.6}, "Mo 4d": {"electrons_per_atom": 3.4, "centre_eV": -3.67, "lower_mark_eV": -4.9, "upper_mark_eV": -2.1}, "O 2p": {"electrons_per_atom": 4.8, "centre_eV": -2.09, "lower_mark_eV": -4.5, "upper_mark_eV": -0.4}}, "shares_within_0.3_eV_of_the_valence_band_top_percent": {"O 2p": 77, "Tl 6s": 11, "Fe 3d": 6, "Mo 4d": 1, "Tl 6p": 1, "the rest": 3}, "shares_within_0.3_eV_of_the_conduction_band_bottom_percent": {"Fe 3d": 82, "O 2p": 8, "Mo 4d": 8, "the rest": 1}, "shares_of_the_highest_filled_state_percent": {"O 2p": 76, "Tl 6s": 11, "Fe 3d": 8, "Mo 4d": 1, "Tl 6p": 1, "the rest": 3}, "shares_of_the_lowest_empty_state_percent": {"Fe 3d": 80, "Mo 4d": 11, "O 2p": 7, "Tl 6p": 1, "the rest": 1}}, "structure": {"cell": {"a": 14.893, "b": 5.7, "c": 8.906}, "sites": [["Tl", "4c", 0.1189, 0.25, 0.0706], ["Fe", "4c", 0.3788, 0.25, 0.1827], ["Mo", "4c", 0.2203, 0.25, 0.4937], ["Mo", "4c", 0.471, 0.25, 0.7949], ["O", "4c", 0.1319, 0.25, 0.3691], ["O", "4c", 0.3198, 0.25, 0.3827], ["O", "4c", 0.3755, 0.25, 0.6838], ["O", "4c", 0.442, 0.25, 0.9868], ["O", "8d", 0.0363, 0.5011, 0.7551], ["O", "8d", 0.2094, 0.5103, 0.6045]], "relaxed_in": "r²SCAN+U (U = 2.5 eV on Fe and 2.7 eV on Mo)", "starting_structure": "a calculated one from the Materials Project"}, "ground_state": {"method": "r²SCAN+U", "program": "our DFT code", "energy_above_hull_meV_per_atom": 0, "magnetic_order": "antiferromagnetic"}, "run_times": {"this_property": ["Our DFT code, r²SCAN+U single point with density of states (48 atoms, 45 k-points, 280-point k-mesh for the density of states, spin-polarised): 10 min on 16 vCPUs (AMD EPYC)."]}}